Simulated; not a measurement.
{"formula": "YPt4Al", "space_group": "Cmmm", "property": "electric field gradients and quadrupole couplings", "method": {"name": "r²SCAN", "program": "dft", "known_error": "These runs use's own PAW data, which differ from the ground state's."}, "notes": ["The gradients are for atoms at rest. Vzz is the tensor's principal value of largest size. A coupling is the size of eQVzz/h, for the isotope's tabulated quadrupole moment Q (Stone, IAEA, INDC(NDS)-0833, 2021). A site's number counts its element's sites in the structure's order.", "Spin–orbit coupling is left out, which can move the gradients at and beside Pt. In our tests it moved some heavy elements' by next to nothing, and Bi's in Bi₂Se₃ by over half."], "caution": "Some of these results are doubtful; see the notes after them.", "values": {"sites": {"Y": {"Vzz_1e21_V_per_m2": 11.2, "asymmetry": 0.28}, "Pt1": {"Vzz_1e21_V_per_m2": 23.2, "asymmetry": 0.32, "Vzz_axis": "at 49° to its shortest bond (to Al)"}, "Pt2": {"Vzz_1e21_V_per_m2": -14.9, "asymmetry": 0.17, "Vzz_axis": "along c"}, "Al": {"Vzz_1e21_V_per_m2": 2.95, "asymmetry": 0.87, "isotope": "27Al", "quadrupole_coupling_size_MHz": 10.5, "highest_NQR_line_MHz": 2.82}}}, "structure": {"cell": {"a": 5.493, "b": 8.652, "c": 4.426}, "sites": [["Y", "2a", 0, 0, 0], ["Pt", "4f", 0.25, 0.25, 0.5], ["Pt", "4i", 0, 0.3373, 0], ["Al", "2c", 0.5, 0, 0.5]], "relaxed_in": "r²SCAN", "starting_structure": "a guess, made by putting other elements into a known structure and scaling its cell"}, "ground_state": {"method": "r²SCAN", "program": "dft", "energy_above_hull_meV_per_atom": 42, "magnetic_order": "none"}, "notes_on_the_results": {"notes": ["By Löwdin's projections in the DFT code, Pt1's d orbitals hold 9.02 electrons, and dxy + dx²−y² − (dxz + dyz)/2 − dz² is −0.14, with z along the axis of Vzz; Pt2's d orbitals hold 9.05 electrons, and dxy + dx²−y² − (dxz + dyz)/2 − dz² is +0.16, with z along the axis of Vzz. These counts move charge from anions to cations, so they compare only between sites with like neighbours, and to about 0.03 electron. A positive imbalance makes Vzz more positive, but uneven p orbitals, which aren't counted, often outweigh it.", "The gradient at Pt1 and Pt2 is what is left of large parts that cancel.", "At Y and Al, a coarser mesh of k-points may change the gradient by up to a quarter, or by 0.04 × 10²¹ V/m² where it is small.", "We haven't compared a gradient at Pt1 and Pt2 with measurement, so the known error doesn't cover it.", "Where the asymmetry is near 1, Vzz's sign and axis say little."]}, "run_times": {"this_property": ["r²SCAN single point with electric field gradients (6 atoms, 4,032 k-points): 55 s on 4 vCPUs (Intel Xeon).", "r²SCAN single point with electric field gradients on a coarser k-mesh as a check (6 atoms, 1,728 k-points): 61 s on 4 vCPUs (Intel Xeon).", "r²SCAN single point (6 atoms, 900 k-points): 24 s on 4 vCPUs (AMD EPYC).", "Together these used 9.3 vCPU-minutes."]}}